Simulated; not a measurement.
{"formula": "Ni9Zn2Al", "space_group": "P4/mmm", "property": "optical response and colour of a metal", "method": {"name": "r²SCAN", "program": "dft", "known_error": "In our tests on 21 metals, its reflectance near 633 nm missed the measured one by 4 percentage points in the median, but by 19 to 28 in copper, TiN and AuAl₂, and in an earlier test by 38 in VN."}, "notes": ["The spectrum is that of independent particles, without local fields or spin–orbit coupling. The free electrons' damping isn't calculated, but taken as 0.1 eV. The transitions between bands are smeared by 0.1 eV, and their lifetimes, which would smooth peaks and dips, are left out.", "A reflectance is a flat surface's at normal incidence, and the colour is that of its mirror reflection in daylight. They and ε are means over polarisations. The film is free-standing and has that mean ε, and the sunlight is AM1.5G. The sphere is far smaller than the wavelength, and a value for a range is a mean over photon energy.", "These are the figures of the magnetic order that is given, and can change much with that order. The plasma energy and colour can be far off if the moments are false.", "The lowest plasmon is taken as the first energy at which ε₁ rises through zero with an ε₂ under 2, or under 5 if that zero is sharp.", "The remaining notes are on the crystal's structure and ground state.", "r²SCAN can give a metal moments that are too large, or that the real one lacks, and can choose the wrong order."], "values": {"unscreened_plasma_energy_of_free_electrons_eV": 4.78, "least_unscreened_plasma_energy_over_polarisations_eV": 4.46, "polarisation_of_plasmon_and_onset": "none, as they are those of the mean ε", "lowest_plasmon_eV": null, "interband_onset_eV": null, "reflectance_percent": {"450 nm": 62, "550 nm": 67, "633 nm": 67, "650 nm": 67}, "permittivity_at_633_nm": {"ε1": -11, "ε2": 21}, "interband_ε2": {"0.5 eV": 42, "0.75 eV": 61, "1 eV": 66, "1.25 eV": 42, "1.5 eV": 30, "2 eV": 20, "3 eV": 9.1, "5 eV": 7.5}, "plasmonic_quality_−ε1/ε2_at_633_nm": 0.54, "colour_CIELAB": {"L*": 85, "a*": -1, "b*": 4, "C*": 4}, "sunlight_absorbed_by_an_opaque_piece_percent": 32, "daylight_through_a_10_nm_film_percent": 22, "width_of_hyperbolic_range_eV": 0.0, "absorption_of_a_small_sphere_in_water_um2_per_um3": {"400 to 700 nm": 18, "700 to 1350 nm": 3.5}, "mean_interband_ε2_from_800_to_2500_nm": 50}, "structure": {"cell": {"a": 3.53, "c": 10.598}, "sites": [["Ni", "1a", 0, 0, 0], ["Ni", "2e", 0, 0.5, 0.5], ["Ni", "2g", 0, 0, 0.3329], ["Ni", "4i", 0, 0.5, 0.1659], ["Zn", "2h", 0.5, 0.5, 0.3335], ["Al", "1c", 0.5, 0.5, 0]], "relaxed_in": "r²SCAN", "starting_structure": "a calculated one from the Alexandria database"}, "ground_state": {"method": "r²SCAN", "program": "dft", "energy_above_hull_meV_per_atom": 16, "magnetic_order": "ferromagnetic"}, "notes_on_the_results": {"notes": ["The free electrons' plasma energy is 4.78 eV (4.9 across c and 4.5 along c). The mean ε₁ first rises through zero at 3.93 eV, but with an ε₂ of 7.1 that is too damped to count as a plasmon. The mean ε has no plasmon up to 24 eV.", "Up to 8 eV, the mean ε₂ of the transitions between bands has local peaks of 67 at 0.9 eV and 8.7 at 4.3 eV. It is already over 1 at 0.3 eV, the lowest energy that is looked at, so no onset is given.", "Between 0.5 and 5 eV, a small sphere of it in water absorbs with its most prominent peak at 3.60 eV, where its cross-section for each volume is 55 μm² per μm³ and ε is −1.9 + 6.4i. By 5 eV that cross-section has risen further, to 67. The sphere's plasmon needs ε₁ near −3.5 and a small ε₂.", "From 3.87 eV to 3.95 eV, ε₁ is negative for one polarisation and positive for another. But to count as hyperbolic it has to be larger in size than ε₂ in both, and no such range is 0.05 eV wide. Within that stretch it comes nearest at 3.91 eV, where ε is −0.22 + 6.9i across c and 0.19 + 7.2i along c."]}, "run_times": {"this_property": ["r²SCAN single point with independent-particle optics (12 atoms, 726 k-points, 363-point k-mesh for the optics, 188 bands, k·p interpolation between the k-points, spin-polarised): 1.7 min on 16 vCPUs (AMD EPYC)."]}}